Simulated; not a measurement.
{"material": "amorphous Al₀.₅Hf₀.₅O₁.₅N₀.₁₇ on Si", "family": "amorphous insulators on silicon, germanium and other cubic channels", "design": {"channel": "Si", "host": "Hf", "guest": "Al", "share": 0.5, "nitrogen": 0.1}, "what": "one periodic stack of amorphous Al₀.₅Hf₀.₅O₁.₅N₀.₁₇ and Si(001), with two interfaces", "formula": "Al23Hf23N9O83Si88", "method": "A stack is periodic, with two abrupt interfaces on Si(001), and has no native oxide, interlayer, hydrogen or fixed charge. The insulator has just enough extra anions to take the electrons of the faces' cut bonds. The insulator was melted and quenched between the faces by the learned potential PET-MAD, with every mass set to 25 u, under restraints that keep the channel whole, its back bonds free of anions, the anions apart and the film unpolarised. Then r²SCAN relaxed it for up to about eight steps at one k-point, with the channel's inner planes held, and lined up the two sides by the potentials at their atoms. The insulator's edges are medians over 6 cells of the glass alone, which PET-MAD quenched and r²SCAN relaxed. They are from PBE0 with 1/ε∞ of exact exchange, in one snapshot of PET-MAD's zero-point and 300 K vibrations. The channel's edges are HSE06's at r²SCAN's lattice, with the valence edge raised as spin–orbit coupling raises r²SCAN's. The code is our DFT code, but for the channel's lattice and spin–orbit shift and the glass's ε∞, which are VASP's.", "check_against_measurements": {"summary": "This method failed its check, against internal photoemission from one group on 12 channels and photoemission from seven groups on silicon. Between channels, a change in the insulator's conduction edge over the channel's valence edge was 0.68 eV off (root mean square), where 0.5 was allowed and predicting no change gives 0.70. A change of insulator was 0.69 eV off for electrons, against 0.64, and 0.87 for holes, against 0.92. Without silica, both were about twice as far off as predicting no change. Against internal photoemission, the conduction edges of insulators other than silica lay 0.5 eV too low on silicon, on average, and 0.5 eV too high on germanium. Barriers for holes were 0.7 eV too high on average, and Al₂O₃'s and HfO₂'s on silicon 0.9 to 2.3 eV too high. Nine of the alloy channels weren't compared, SiGe among them. The channel's gap, which the barrier for electrons subtracts, is unchecked, as are the density, the permittivity and the bonds.", "properties": {}}, "caveats": ["The potential feels no long-range field, and it sets where the ions near the interface end up, and so the interface's dipole. Melting eight pairs again in r²SCAN moved their mean barriers by up to 0.7 eV, and the standard errors leave that out.", "A stack has a gap if r²SCAN gives it over 0.3 eV at its one k-point. The others are averaged in, and the mean is unsound if they are the majority.", "By our own rule, a cell is partly crystallised if its cations' strongest Bragg peak is over half a perfect crystal's. Glassy ones have 0.15 to 0.4 of it, and some lie between.", "The hybrid's gaps of these glasses can miss those of real films by about 2 eV either way. Silica's is 9.9 eV against a measured 8.9 (Afanas'ev and Stesmans, 2000)."], "against_photoemission": "This very pair wasn't compared. In the check's Al₂Hf₂O₇ on Si, the insulator's conduction edge over the channel's valence edge is 0.76 eV below one group's measured value, and the barrier for holes is 1.77 eV above one group's measured value. Nitrogen moves the valence edge, and this design may miss by another amount.", "this_stack": {"electron_barrier_ev": 1.754, "hole_barrier_ev": 2.875, "r2scan_gap_at_one_k_point_ev": 1.137}, "mean_of_all_stacks": {"electron_barrier_ev": 1.439, "hole_barrier_ev": 3.192, "percent_with_a_gap": 100.0}, "partly_crystallised": false, "strongest_bragg_peak_of_the_cations": 0.224, "mean_atom_of_the_channel_faces": {"bonds_to_insulator_anions": 2.0, "bonds_to_insulator_cations": 0.125, "bonds_along_the_face": 0.0, "share_with_under_four_bonds": 0.0}, "largest_force_left_ev_angstrom": 0.03, "quench_ps": 13.8, "structure_from_learned_potential": {"lattice_angstrom": [[10.88, 0.0, 0.0], [0.0, 10.88, 0.0], [0.0, 0.0, 30.375]], "sites_fractional": [["Si", 0.966, 0.9865, 0.4454], ["Si", 0.2548, 0.2687, 0.4477], ["Si", 0.976, 0.4583, 0.4509], ["Si", 0.2592, 0.7757, 0.4485], ["Si", 0.4589, 0.9885, 0.4507], ["Si", 0.7639, 0.2652, 0.4503], ["Si", 0.4648, 0.4722, 0.4564], ["Si", 0.7602, 0.7633, 0.4435], ["Si", 0.1159, 0.3706, 0.401], ["Si", 0.3658, 0.1288, 0.403], ["Si", 0.1192, 0.8805, 0.4038], ["Si", 0.3687, 0.6226, 0.408], ["Si", 0.6145, 0.3733, 0.4084], ["Si", 0.8631, 0.1273, 0.4017], ["Si", 0.6128, 0.8799, 0.4057], ["Si", 0.8786, 0.6169, 0.4056], ["Si", 0.9967, 0.2444, 0.357], ["Si", 0.2454, 0.002, 0.358], ["Si", 0.9982, 0.7467, 0.3595], ["Si", 0.2463, 0.5004, 0.3596], ["Si", 0.4993, 0.2486, 0.3595], ["Si", 0.7415, 0.9967, 0.3584], ["Si", 0.496, 0.7454, 0.3605], ["Si", 0.7448, 0.4976, 0.3609], ["Si", 0.125, 0.125, 0.3134], ["Si", 0.375, 0.375, 0.3134], ["Si", 0.125, 0.625, 0.3134], ["Si", 0.375, 0.875, 0.3134], ["Si", 0.625, 0.125, 0.3134], ["Si", 0.875, 0.375, 0.3134], ["Si", 0.625, 0.625, 0.3134], ["Si", 0.875, 0.875, 0.3134], ["Si", 0.0, 0.0, 0.2686], ["Si", 0.25, 0.25, 0.2686], ["Si", 0.0, 0.5, 0.2686], ["Si", 0.25, 0.75, 0.2686], ["Si", 0.5, 0.0, 0.2686], ["Si", 0.75, 0.25, 0.2686], ["Si", 0.5, 0.5, 0.2686], ["Si", 0.75, 0.75, 0.2686], ["Si", 0.125, 0.375, 0.2239], ["Si", 0.375, 0.125, 0.2239], ["Si", 0.125, 0.875, 0.2239], ["Si", 0.375, 0.625, 0.2239], ["Si", 0.625, 0.375, 0.2239], ["Si", 0.875, 0.125, 0.2239], ["Si", 0.625, 0.875, 0.2239], ["Si", 0.875, 0.625, 0.2239], ["Si", 0.0, 0.25, 0.1791], ["Si", 0.25, 0.0, 0.1791], ["Si", 0.0, 0.75, 0.1791], ["Si", 0.25, 0.5, 0.1791], ["Si", 0.5, 0.25, 0.1791], ["Si", 0.75, 0.0, 0.1791], ["Si", 0.5, 0.75, 0.1791], ["Si", 0.75, 0.5, 0.1791], ["Si", 0.125, 0.125, 0.1343], ["Si", 0.375, 0.375, 0.1343], ["Si", 0.125, 0.625, 0.1343], ["Si", 0.375, 0.875, 0.1343], ["Si", 0.625, 0.125, 0.1343], ["Si", 0.875, 0.375, 0.1343], ["Si", 0.625, 0.625, 0.1343], ["Si", 0.875, 0.875, 0.1343], ["Si", 0.9962, 0.0007, 0.0898], ["Si", 0.2572, 0.2482, 0.0888], ["Si", 0.9961, 0.5017, 0.0891], ["Si", 0.2548, 0.7506, 0.0917], ["Si", 0.4995, 0.9995, 0.0882], ["Si", 0.7483, 0.2518, 0.0873], ["Si", 0.5036, 0.4946, 0.0884], ["Si", 0.7546, 0.7486, 0.0876], ["Si", 0.1277, 0.377, 0.0479], ["Si", 0.3836, 0.127, 0.0405], ["Si", 0.1318, 0.8774, 0.0493], ["Si", 0.3817, 0.6295, 0.0472], ["Si", 0.626, 0.3748, 0.0388], ["Si", 0.8736, 0.125, 0.0429], ["Si", 0.6288, 0.877, 0.0439], ["Si", 0.8753, 0.6214, 0.0396], ["Si", 0.0291, 0.2306, 0.0038], ["Si", 0.2325, 0.0161, 0.0017], ["Si", 0.0321, 0.737, 0.0037], ["Si", 0.2299, 0.5291, 0.0073], ["Si", 0.5222, 0.2313, 0.9905], ["Si", 0.7247, 0.0245, 0.9977], ["Si", 0.5349, 0.7204, 0.0024], ["Si", 0.7374, 0.5093, 0.991], ["Hf", 0.9677, 0.832, 0.7681], ["O", 0.0587, 0.9354, 0.8145], ["O", 0.3009, 0.4748, 0.9647], ["O", 0.9166, 0.416, 0.6558], ["O", 0.1591, 0.5007, 0.6522], ["Hf", 0.9885, 0.2025, 0.6137], ["O", 0.5704, 0.9488, 0.7952], ["O", 0.9637, 0.9043, 0.7083], ["Al", 0.325, 0.8967, 0.7102], ["O", 0.7928, 0.4382, 0.9478], ["Al", 0.1752, 0.0258, 0.788], ["O", 0.2167, 0.8008, 0.8874], ["Al", 0.4717, 0.6149, 0.8351], ["O", 0.4373, 0.0229, 0.7095], ["O", 0.2526, 0.9246, 0.6625], ["O", 0.0919, 0.6906, 0.7923], ["O", 0.0823, 0.115, 0.7485], ["O", 0.288, 0.2685, 0.8827], ["O", 0.8696, 0.1878, 0.6974], ["N", 0.8646, 0.3663, 0.4733], ["Al", 0.1432, 0.601, 0.5207], ["Hf", 0.3571, 0.4347, 0.9076], ["Al", 0.4761, 0.0998, 0.6561], ["Hf", 0.679, 0.0897, 0.9028], ["O", 0.1212, 0.1002, 0.5751], ["O", 0.4087, 0.9078, 0.5788], ["O", 0.769, 0.9567, 0.9509], ["O", 0.5203, 0.5214, 0.5038], ["O", 0.6979, 0.9585, 0.5392], ["O", 0.3645, 0.6509, 0.6329], ["O", 0.1988, 0.4899, 0.8781], ["N", 0.6313, 0.1303, 0.9711], ["O", 0.8588, 0.8781, 0.4628], ["O", 0.9158, 0.0378, 0.6294], ["N", 0.7427, 0.4232, 0.7319], ["Hf", 0.7352, 0.1115, 0.6506], ["N", 0.2559, 0.9526, 0.9512], ["O", 0.5702, 0.6801, 0.5678], ["Hf", 0.1341, 0.6584, 0.8571], ["O", 0.9789, 0.372, 0.8725], ["Hf", 0.1726, 0.6646, 0.6107], ["O", 0.0568, 0.609, 0.5679], ["O", 0.0169, 0.3749, 0.7381], ["O", 0.34, 0.1474, 0.6316], ["O", 0.9985, 0.9764, 0.8959], ["O", 0.1817, 0.196, 0.4862], ["Al", 0.4203, 0.1802, 0.8947], ["O", 0.3255, 0.0822, 0.7978], ["N", 0.5819, 0.2302, 0.6681], ["O", 0.7547, 0.5045, 0.5481], ["O", 0.4738, 0.5218, 0.7386], ["Hf", 0.6615, 0.8227, 0.8285], ["O", 0.182, 0.7289, 0.4896], ["O", 0.3205, 0.6479, 0.8134], ["O", 0.716, 0.9861, 0.6987], ["O", 0.0761, 0.4952, 0.4871], ["O", 0.4833, 0.7754, 0.9524], ["Hf", 0.8625, 0.8408, 0.907], ["O", 0.1277, 0.1216, 0.9939], ["O", 0.7091, 0.7142, 0.4897], ["O", 0.0043, 0.818, 0.9583], ["N", 0.7675, 0.9611, 0.8627], ["Al", 0.8466, 0.9241, 0.5204], ["O", 0.9157, 0.5174, 0.8011], ["O", 0.9804, 0.2712, 0.5502], ["O", 0.4875, 0.0645, 0.496], ["O", 0.1316, 0.631, 0.9879], ["O", 0.3635, 0.8774, 0.4635], ["Hf", 0.7584, 0.587, 0.764], ["Al", 0.8781, 0.3504, 0.7065], ["Al", 0.1403, 0.3203, 0.8578], ["O", 0.2033, 0.5574, 0.7438], ["Al", 0.0566, 0.2563, 0.7771], ["O", 0.5425, 0.8147, 0.6581], ["N", 0.5901, 0.047, 0.6112], ["O", 0.1362, 0.8444, 0.5964], ["Al", 0.9994, 0.5466, 0.6695], ["Hf", 0.5966, 0.1151, 0.5436], ["N", 0.5544, 0.4866, 0.6514], ["Hf", 0.2621, 0.3393, 0.6542], ["Hf", 0.2576, 0.9852, 0.6032], ["O", 0.4736, 0.0286, 0.9003], ["O", 0.388, 0.3769, 0.604], ["O", 0.7117, 0.4085, 0.8325], ["O", 0.4879, 0.5611, 0.8939], ["Hf", 0.9472, 0.8518, 0.62], ["O", 0.9134, 0.8373, 0.5587], ["O", 0.9694, 0.0384, 0.4988], ["O", 0.2216, 0.8838, 0.7568], ["Al", 0.041, 0.5299, 0.762], ["Al", 0.5739, 0.3374, 0.8241], ["O", 0.3576, 0.368, 0.4676], ["O", 0.7193, 0.2015, 0.4997], ["Hf", 0.4353, 0.5537, 0.5846], ["Al", 0.6934, 0.8335, 0.6834], ["Al", 0.117, 0.8986, 0.9234], ["O", 0.1687, 0.368, 0.8012], ["O", 0.4942, 0.7748, 0.864], ["Al", 0.8881, 0.3318, 0.9203], ["O", 0.441, 0.4392, 0.8262], ["Al", 0.9311, 0.0584, 0.7259], ["Al", 0.2522, 0.7123, 0.7644], ["O", 0.8714, 0.0051, 0.7776], ["O", 0.716, 0.7318, 0.8914], ["Hf", 0.3838, 0.8729, 0.9099], ["O", 0.8177, 0.2007, 0.8933], ["O", 0.2821, 0.5878, 0.5545], ["N", 0.6327, 0.6198, 0.9752], ["O", 0.7631, 0.8236, 0.6309], ["Hf", 0.4832, 0.0853, 0.7698], ["O", 0.9461, 0.6109, 0.7239], ["O", 0.6734, 0.6966, 0.7146], ["O", 0.8032, 0.2381, 0.6039], ["O", 0.5379, 0.2659, 0.7718], ["O", 0.8117, 0.7635, 0.7909], ["Hf", 0.9292, 0.0689, 0.8377], ["Al", 0.5485, 0.3372, 0.62], ["Hf", 0.325, 0.438, 0.7679], ["O", 0.6018, 0.2937, 0.5666], ["Al", 0.6519, 0.6044, 0.5245], ["Hf", 0.5765, 0.3777, 0.7117], ["O", 0.4536, 0.2783, 0.9423], ["Al", 0.867, 0.3813, 0.8274], ["O", 0.6117, 0.6435, 0.8059], ["O", 0.998, 0.2867, 0.9567], ["O", 0.0138, 0.6941, 0.6471], ["O", 0.9793, 0.7136, 0.8799], ["Hf", 0.7996, 0.3365, 0.543], ["Hf", 0.4958, 0.6436, 0.6849], ["Al", 0.588, 0.6709, 0.9188], ["O", 0.3694, 0.7435, 0.7228], ["O", 0.1168, 0.2416, 0.6553], ["O", 0.5537, 0.2143, 0.8625], ["O", 0.1004, 0.1672, 0.8331], ["O", 0.3342, 0.3298, 0.7148], ["Al", 0.0706, 0.1561, 0.5234], ["O", 0.9031, 0.2406, 0.8014], ["Hf", 0.5814, 0.8589, 0.5942]]}, "structure_after_r2scan": {"lattice_angstrom": [[10.88, 0.0, 0.0], [0.0, 10.88, 0.0], [0.0, 0.0, 30.375]], "sites_fractional": [["Si", 0.9698, 0.987, 0.4443], ["Si", 0.2571, 0.2695, 0.4467], ["Si", 0.9773, 0.4619, 0.4495], ["Si", 0.262, 0.7772, 0.4482], ["Si", 0.4628, 0.9885, 0.4497], ["Si", 0.7681, 0.2666, 0.4497], ["Si", 0.4676, 0.4721, 0.455], ["Si", 0.7619, 0.7649, 0.4423], ["Si", 0.117, 0.3715, 0.4008], ["Si", 0.3682, 0.1292, 0.4028], ["Si", 0.1224, 0.8801, 0.4032], ["Si", 0.3703, 0.6233, 0.4081], ["Si", 0.6171, 0.3728, 0.4082], ["Si", 0.8661, 0.1283, 0.4012], ["Si", 0.6148, 0.8811, 0.4051], ["Si", 0.8794, 0.6189, 0.4051], ["Si", 0.9988, 0.2458, 0.3565], ["Si", 0.2471, 0.0028, 0.3577], ["Si", 0.9991, 0.7478, 0.3589], ["Si", 0.2477, 0.501, 0.3593], ["Si", 0.5004, 0.2494, 0.359], ["Si", 0.7435, 0.9976, 0.358], ["Si", 0.4968, 0.7461, 0.3601], ["Si", 0.7461, 0.4982, 0.3605], ["Si", 0.125, 0.125, 0.3134], ["Si", 0.375, 0.375, 0.3134], ["Si", 0.125, 0.625, 0.3134], ["Si", 0.375, 0.875, 0.3134], ["Si", 0.625, 0.125, 0.3134], ["Si", 0.875, 0.375, 0.3134], ["Si", 0.625, 0.625, 0.3134], ["Si", 0.875, 0.875, 0.3134], ["Si", 0.0, 0.0, 0.2686], ["Si", 0.25, 0.25, 0.2686], ["Si", 0.0, 0.5, 0.2686], ["Si", 0.25, 0.75, 0.2686], ["Si", 0.5, 0.0, 0.2686], ["Si", 0.75, 0.25, 0.2686], ["Si", 0.5, 0.5, 0.2686], ["Si", 0.75, 0.75, 0.2686], ["Si", 0.125, 0.375, 0.2239], ["Si", 0.375, 0.125, 0.2239], ["Si", 0.125, 0.875, 0.2239], ["Si", 0.375, 0.625, 0.2239], ["Si", 0.625, 0.375, 0.2239], ["Si", 0.875, 0.125, 0.2239], ["Si", 0.625, 0.875, 0.2239], ["Si", 0.875, 0.625, 0.2239], ["Si", 0.0, 0.25, 0.1791], ["Si", 0.25, 0.0, 0.1791], ["Si", 0.0, 0.75, 0.1791], ["Si", 0.25, 0.5, 0.1791], ["Si", 0.5, 0.25, 0.1791], ["Si", 0.75, 0.0, 0.1791], ["Si", 0.5, 0.75, 0.1791], ["Si", 0.75, 0.5, 0.1791], ["Si", 0.125, 0.125, 0.1343], ["Si", 0.375, 0.375, 0.1343], ["Si", 0.125, 0.625, 0.1343], ["Si", 0.375, 0.875, 0.1343], ["Si", 0.625, 0.125, 0.1343], ["Si", 0.875, 0.375, 0.1343], ["Si", 0.625, 0.625, 0.1343], ["Si", 0.875, 0.875, 0.1343], ["Si", 0.9979, 0.9996, 0.0898], ["Si", 0.2584, 0.2467, 0.0887], ["Si", 0.9985, 0.5001, 0.0891], ["Si", 0.2551, 0.7505, 0.0917], ["Si", 0.5003, 0.9989, 0.0883], ["Si", 0.7499, 0.2499, 0.0873], ["Si", 0.5045, 0.4946, 0.0885], ["Si", 0.7554, 0.7473, 0.0877], ["Si", 0.1299, 0.375, 0.0475], ["Si", 0.3847, 0.1251, 0.0397], ["Si", 0.1328, 0.8769, 0.0487], ["Si", 0.3831, 0.6302, 0.0472], ["Si", 0.6271, 0.3733, 0.0391], ["Si", 0.877, 0.1242, 0.0425], ["Si", 0.63, 0.8767, 0.0438], ["Si", 0.8774, 0.6206, 0.0396], ["Si", 0.033, 0.2287, 0.0029], ["Si", 0.2343, 0.0135, 0.0005], ["Si", 0.0352, 0.7342, 0.0037], ["Si", 0.2336, 0.5274, 0.0077], ["Si", 0.5266, 0.2295, 0.991], ["Si", 0.7284, 0.0233, 0.998], ["Si", 0.5364, 0.7208, 0.0021], ["Si", 0.7399, 0.507, 0.9922], ["Hf", 0.9722, 0.8375, 0.7701], ["O", 0.0712, 0.9404, 0.8149], ["O", 0.3076, 0.4762, 0.9649], ["O", 0.9284, 0.4042, 0.6538], ["O", 0.1657, 0.4955, 0.6505], ["Hf", 0.9929, 0.2024, 0.6138], ["O", 0.5785, 0.9515, 0.7945], ["O", 0.977, 0.9075, 0.7107], ["Al", 0.3338, 0.8913, 0.7082], ["O", 0.7934, 0.4386, 0.948], ["Al", 0.1884, 0.021, 0.786], ["O", 0.2206, 0.7937, 0.8862], ["Al", 0.4779, 0.6148, 0.8342], ["O", 0.4438, 0.0172, 0.7082], ["O", 0.2574, 0.9196, 0.6614], ["O", 0.0986, 0.6956, 0.7909], ["O", 0.095, 0.1187, 0.7504], ["O", 0.2961, 0.271, 0.8828], ["O", 0.8784, 0.1822, 0.6965], ["N", 0.8669, 0.3691, 0.4725], ["Al", 0.1475, 0.602, 0.5193], ["Hf", 0.3651, 0.4351, 0.9084], ["Al", 0.483, 0.0947, 0.6552], ["Hf", 0.6845, 0.0893, 0.9032], ["O", 0.1263, 0.0992, 0.5745], ["O", 0.4119, 0.9046, 0.5783], ["O", 0.7734, 0.9552, 0.9513], ["O", 0.5244, 0.5191, 0.503], ["O", 0.7058, 0.9592, 0.5383], ["O", 0.3728, 0.6434, 0.6298], ["O", 0.2053, 0.4909, 0.8792], ["N", 0.6365, 0.1296, 0.9716], ["O", 0.8624, 0.8787, 0.4615], ["O", 0.9247, 0.0326, 0.6277], ["N", 0.752, 0.4197, 0.7304], ["Hf", 0.7431, 0.0999, 0.6497], ["N", 0.2602, 0.9462, 0.9505], ["O", 0.5747, 0.6768, 0.5665], ["Hf", 0.1336, 0.6556, 0.8556], ["O", 0.9817, 0.3812, 0.8733], ["Hf", 0.1811, 0.6603, 0.6097], ["O", 0.0637, 0.6057, 0.5671], ["O", 0.025, 0.3695, 0.738], ["O", 0.3462, 0.1433, 0.6313], ["O", 0.004, 0.9729, 0.8958], ["O", 0.1859, 0.1979, 0.486], ["Al", 0.4276, 0.1815, 0.8945], ["O", 0.3345, 0.0832, 0.7971], ["N", 0.5887, 0.2243, 0.6677], ["O", 0.7596, 0.5036, 0.5476], ["O", 0.4828, 0.5173, 0.7372], ["Hf", 0.6653, 0.8224, 0.8277], ["O", 0.1858, 0.7331, 0.4901], ["O", 0.3282, 0.6373, 0.8097], ["O", 0.7155, 0.9797, 0.6982], ["O", 0.0797, 0.4994, 0.4849], ["O", 0.4892, 0.7746, 0.951], ["Hf", 0.8646, 0.8414, 0.9073], ["O", 0.1308, 0.1199, 0.9914], ["O", 0.7121, 0.7136, 0.4885], ["O", 0.0083, 0.812, 0.9573], ["N", 0.7733, 0.9617, 0.8626], ["Al", 0.8531, 0.9237, 0.5193], ["O", 0.9252, 0.5194, 0.7997], ["O", 0.9853, 0.2708, 0.55], ["O", 0.4942, 0.0629, 0.4953], ["O", 0.1347, 0.6282, 0.9878], ["O", 0.3674, 0.8781, 0.4631], ["Hf", 0.7633, 0.5832, 0.7633], ["Al", 0.8879, 0.3451, 0.7059], ["Al", 0.1466, 0.3273, 0.8599], ["O", 0.2069, 0.5571, 0.7418], ["Al", 0.0662, 0.2584, 0.7798], ["O", 0.5474, 0.8082, 0.6559], ["N", 0.5948, 0.0432, 0.6101], ["O", 0.1421, 0.8408, 0.5951], ["Al", 0.0059, 0.5404, 0.6668], ["Hf", 0.6033, 0.1142, 0.5429], ["N", 0.5622, 0.48, 0.6511], ["Hf", 0.2691, 0.3328, 0.6545], ["Hf", 0.2619, 0.9837, 0.6025], ["O", 0.4777, 0.0288, 0.9001], ["O", 0.3929, 0.3732, 0.6037], ["O", 0.7183, 0.4138, 0.8296], ["O", 0.4935, 0.5636, 0.8932], ["Hf", 0.954, 0.8468, 0.617], ["O", 0.9194, 0.8312, 0.5561], ["O", 0.9751, 0.0381, 0.4979], ["O", 0.2356, 0.8823, 0.7562], ["Al", 0.0468, 0.5263, 0.7592], ["Al", 0.5824, 0.3358, 0.8236], ["O", 0.3599, 0.3693, 0.4664], ["O", 0.7245, 0.2023, 0.4988], ["Hf", 0.44, 0.5457, 0.5806], ["Al", 0.6967, 0.8278, 0.6819], ["Al", 0.1218, 0.8914, 0.9226], ["O", 0.1746, 0.3742, 0.8024], ["O", 0.4918, 0.7779, 0.8597], ["Al", 0.8912, 0.3346, 0.9203], ["O", 0.4505, 0.4376, 0.8254], ["Al", 0.947, 0.0621, 0.7276], ["Al", 0.2571, 0.7105, 0.7627], ["O", 0.882, 0.0103, 0.7789], ["O", 0.716, 0.7336, 0.8912], ["Hf", 0.3891, 0.8708, 0.9082], ["O", 0.824, 0.2013, 0.8932], ["O", 0.2871, 0.583, 0.5519], ["N", 0.6351, 0.6181, 0.9766], ["O", 0.7687, 0.8251, 0.6296], ["Hf", 0.4908, 0.0841, 0.7677], ["O", 0.9502, 0.6, 0.7205], ["O", 0.679, 0.6901, 0.7126], ["O", 0.8067, 0.2289, 0.6023], ["O", 0.5504, 0.2613, 0.7716], ["O", 0.8144, 0.7642, 0.7891], ["Hf", 0.9382, 0.0736, 0.8395], ["Al", 0.5537, 0.3321, 0.6198], ["Hf", 0.331, 0.4427, 0.7684], ["O", 0.6065, 0.2936, 0.5661], ["Al", 0.6573, 0.603, 0.5233], ["Hf", 0.5856, 0.3727, 0.7109], ["O", 0.4593, 0.2783, 0.9428], ["Al", 0.8741, 0.3856, 0.8273], ["O", 0.6169, 0.6435, 0.8046], ["O", 0.0013, 0.2881, 0.9563], ["O", 0.0205, 0.6899, 0.6456], ["O", 0.9807, 0.7144, 0.8774], ["Hf", 0.8043, 0.3359, 0.5425], ["Hf", 0.5023, 0.6368, 0.683], ["Al", 0.5953, 0.6665, 0.9204], ["O", 0.3728, 0.7369, 0.7202], ["O", 0.1249, 0.2344, 0.655], ["O", 0.5635, 0.2166, 0.8636], ["O", 0.1035, 0.1772, 0.8368], ["O", 0.3373, 0.3299, 0.7157], ["Al", 0.0759, 0.1564, 0.5232], ["O", 0.9104, 0.2445, 0.8019], ["Hf", 0.5843, 0.8548, 0.5928]]}, "definitions": "The barrier for holes is the channel's valence edge less the insulator's, and that for electrons is the insulator's conduction edge less the channel's. By our own rule, the glass's valence edge passes over one filled level for every 20 anions, which in oxides usually puts it 0.2 to 0.7 eV under the highest, and with nitrogen can put it further. Its conduction edge passes over up to as many empty levels that are spread over fewer than ten atoms.", "run_times": ["r²SCAN and HSE06 on the channel's crystal in our DFT code (8 atoms): 26 s on 16 vCPUs (Intel Xeon).", "melt, quench and vibrations of the glass with PET-MAD, 6 runs (112 atoms): 1,191 to 1,265 s each on 4 vCPUs (Intel Xeon).", "r²SCAN relaxation of the glass in our DFT code, 6 runs (112 atoms): 150 to 450 s each on 16 vCPUs (AMD EPYC).", "levels of the glass in our DFT code, once with HSE06 and twice with dielectric-dependent PBE0, 6 runs (112 atoms): 351 to 1,227 s each on 16 vCPUs (AMD EPYC, Intel Xeon).", "melt and quench of the insulator on the channel with PET-MAD, 10 runs (226 atoms): 551 to 1,450 s each on 16 vCPUs (AMD EPYC, Intel Xeon).", "r²SCAN relaxation of the stack in our DFT code, 10 runs (226 atoms): 124 to 373 s each on 16 vCPUs (AMD EPYC, Intel Xeon)."]}